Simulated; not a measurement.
{"formula": "Ni(NH3)2Cl2", "space_group": "C2/m", "property": "band gap", "method": {"name": "HSE06, without phonons or spin–orbit coupling", "program": "dft", "known_error": "In our tests on 44 magnetic insulators of 3d metals, HSE06 missed the measured gap, mostly an edge of absorption, by 0.7 eV on average, and was usually too wide."}, "notes": ["Whether the gap is direct is judged in the zone of the magnetic cell, which is twice as large as the crystal's primitive cell and folds its bands.", "Excitations within a partly filled d shell can absorb light far below this gap.", "The remaining notes are on the crystal's structure and ground state.", "r²SCAN+U+rVV10 can choose the wrong magnetic order, or give one to a crystal that really has none."], "caution": "The crystal's structure or ground state is in some doubt; see the notes after the results.", "structure": {"cell": {"a": 7.917, "b": 7.888, "c": 3.64, "beta": 91.12}, "sites": [["Ni", "2a", 0, 0, 0], ["N", "4i", 0.2575, 0, 0.0069], ["H", "4i", 0.3064, 0, 0.7512], ["H", "8j", 0.1927, 0.3963, 0.863], ["Cl", "4h", 0, 0.2145, 0.5]], "relaxed_in": "r²SCAN+U+rVV10 (U = 2.4 eV on Ni)", "starting_structure": "a calculated one from the Alexandria database"}, "values": {"band_gap_eV": 4.38, "gap_type": "direct", "least_direct_gap_eV": 4.38, "sizes_of_the_largest_moments_within_atomic_spheres_μB": {"Ni": 1.66}}, "ground_state": {"method": "r²SCAN+U+rVV10", "program": "dft", "energy_above_hull_meV_per_atom": 0, "band_gap_eV": 3.27, "magnetic_order": "antiferromagnetic"}, "notes_on_the_results": {"notes": ["The remaining notes are on the crystal's structure and ground state.", "The lowest calculated mixture of competing phases rests on the fitted energy of Ni, with which that metal's compounds are usually off by 0.1 eV for each of its atoms, and seldom by over 0.3. Alloys and other metal-rich compounds of Ni are left out in r²SCAN+U+rVV10, and one of them might lower the mixture."]}, "run_times": {"this_property": ["HSE06 single point with band energies (22 atoms, 45 k-points, bands at 11 k-points, spin-polarised): 18 s on 16 vCPUs (AMD EPYC)."]}}